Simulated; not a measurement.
{"material": "amorphous SiO₂/largely crystalline HfO₂ with an oxide layer of 75% Lu and 25% Al", "family": "dipole layers between amorphous silica and largely crystalline hafnia", "design": {"dopant": "Al", "codopant": "Lu", "share": 75}, "added_cations_1e14_per_cm2": {"Al": 1.81, "Lu": 5.44}, "method": "Learned potentials made this structure. NEP89 quenched the two films, and PET-MAD relaxed them, and then, with every mass set to 25 u, melted the middle of the stack at 5000 K, held it at 3200 K for 4.5 ps, cooled it to 1400 K in 9 ps and then to 100 K, and relaxed it. r²SCAN at 500 eV (PAW, Γ point, dipole correction) then relaxed it for up to 12 steps, towards 0.12 eV/Å. Atoms tagged 0 stayed where the potentials put them, and those tagged 2 moved as one body. The undoped stacks' and crystalline oxides' values were calculated beforehand in the DFT code, with the same PAW files. A threshold shift is the vacuum step of a blank, which is the same stack with a layer of HfO₂, less this stack's.", "check_against_measurements": "This method missed its check: for six elements, differences between mean shifts were 0.32 V off, where 0.25 was allowed and predicting no change gives 0.44. That supports a large change's direction, and not its size. The other quantities are unchecked. Measured with Al alone, in other stacks: +40 mV for each 10¹⁴/cm² (Suarez-Segovia et al., IEEE Electron Device Letters), and +0.12 V for 0.56 nm of its oxide (Zheng et al., IEEE Transactions on Electron Devices, 2022). No measured shift was compared for Lu.", "limits": "There is no silicon channel, gate metal or fixed charge, and the layer was put at the interface by hand. The potentials have no explicit long-range electrostatics. PET-MAD's energies favour large dipoles more than r²SCAN's do, so it probably exaggerates differences between layers. The slab's free faces can set its gap. The melt's height is fixed by an assumed volume for each oxide, which the added thickness mostly repeats.", "note": "This is one small glass. Its step scatters from glass to glass by 0.6 to 1.2 V, depending on the layer, so only the mean of many is a prediction. A state's shares are as the DFT code divides it among the atoms, and another division would give other shares.", "zero_of_the_shifts": "The blank only adds HfO₂ to HfO₂, which should shift nothing, yet its vacuum step lies 0.26 ± 0.05 V from that of the stack with no layer, for an unknown cause. So the zero of these shifts is unsure by about that much, and those from the blank were mostly more negative than the measured ones. This layer's mean shift is negative from the blank and positive from the stack with no layer, so the calculation doesn't show which way it moves a threshold.", "threshold_shift_of_all_cells_V": {"mean": -0.116, "standard_error": 0.075, "cells": 128, "mean_from_the_stack_with_no_layer": 0.149}, "r2SCAN": {"vacuum_step_hafnia_less_silica_eV": -1.112, "slab_gap_eV": 3.978, "highest_filled_state_shares": {"O": 0.89, "Si": 0.0, "Hf": 0.02, "Lu": 0.09, "Al": 0.0}, "lowest_empty_state_shares": {"O": 0.42, "Si": 0.01, "Hf": 0.55, "Lu": 0.02, "Al": 0.01}, "threshold_shift_V": 0.658, "largest_force_left_eV_per_angstrom": 0.116, "dopants": {"Al": {"effective_coordination_number": 4.66, "oxygen_bond_angstrom": 1.84, "share_of_its_oxygens_on_Si": 0.38, "share_of_its_oxygens_on_Hf": 0.75}, "Lu": {"effective_coordination_number": 4.89, "oxygen_bond_angstrom": 2.194, "share_of_its_oxygens_on_Si": 0.54, "share_of_its_oxygens_on_Hf": 0.5}}, "Si_O_Si_bridges": 40, "oxygens_on_one_Si": 17, "O_O_bonds": 0}, "structure_from_the_learned_potentials": {"cell_angstrom": [10.5, 10.5, 29.0], "elements": "O O Si Si Si O O O Si O O Si O O Si O Si O Si Si O O O O O Si O Si O O O O Si O Si Si O O Si O O O O Si O O O O O O Si O O Si O O O O O O Si O Si O Si Si O O O Si Si O O O O O O O Hf O O Hf O Hf O Hf Hf O Hf O Hf Hf O O Hf O O O Hf O O O O O O Hf O O Hf O O Hf O O Hf O Hf O Hf O Hf Hf Hf O Hf O Hf O O O Hf O O O O O O O O O Hf O O Hf Lu O O O Lu O Al Lu O Lu O O Lu O Al O O O O Lu", "tags": "11100011100110011011101000011110000000100010011110101111001111101011100022111121112122111221121122212221122111211111211112212211121212112211111211111111111111111111", "positions_angstrom": [[3.696, 0.511, 10.224], [1.26, 0.562, 12.343], [1.34, 6.851, 10.995], [5.177, 0.056, 6.846], [10.236, 8.836, 7.232], [8.065, 0.122, 8.545], [8.865, 8.872, 13.397], [3.452, 1.724, 15.059], [7.755, 1.309, 11.458], [1.141, 4.42, 7.626], [4.697, 5.555, 5.666], [0.64, 3.273, 16.911], [9.088, 0.626, 10.807], [2.021, 5.082, 5.261], [1.091, 3.98, 6.059], [2.754, 2.823, 12.769], [6.472, 1.595, 14.174], [6.965, 6.523, 6.809], [8.922, 9.864, 9.684], [4.651, 4.121, 9.278], [1.247, 6.448, 9.417], [5.476, 10.496, 8.409], [8.327, 6.692, 9.251], [4.266, 1.364, 6.447], [8.49, 2.088, 6.816], [3.159, 6.142, 5.791], [2.283, 10.496, 5.476], [5.231, 0.029, 10.012], [2.466, 8.059, 11.295], [0.319, 3.013, 12.228], [5.41, 4.242, 10.671], [9.384, 10.019, 6.436], [2.674, 8.983, 5.989], [4.204, 9.258, 6.567], [2.622, 1.268, 6.459], [8.585, 3.684, 6.473], [8.774, 4.814, 7.653], [2.877, 6.382, 7.378], [2.939, 1.624, 9.325], [6.706, 0.15, 6.24], [2.934, 7.616, 5.107], [1.292, 8.655, 6.821], [9.714, 0.325, 14.973], [8.154, 0.487, 6.967], [1.854, 2.555, 5.881], [8.026, 8.875, 10.54], [3.214, 4.868, 9.394], [4.138, 2.616, 8.885], [8.134, 2.874, 11.758], [9.471, 7.399, 7.039], [9.454, 3.828, 11.949], [7.084, 4.106, 5.882], [7.658, 6.366, 11.762], [1.582, 2.034, 11.894], [6.389, 1.011, 10.624], [4.857, 7.086, 12.28], [10.009, 3.853, 5.626], [5.543, 4.683, 8.029], [5.135, 9.156, 10.952], [10.245, 7.291, 11.235], [8.936, 6.393, 10.715], [9.441, 4.64, 13.359], [3.784, 2.908, 14.06], [2.164, 1.002, 8.019], [3.947, 8.397, 11.952], [2.068, 5.464, 8.442], [1.702, 5.668, 11.992], [1.847, 2.266, 10.315], [7.299, 0.785, 12.968], [8.352, 6.4, 7.672], [6.032, 5.204, 6.556], [10.206, 9.215, 8.813], [9.34, 3.285, 22.248], [1.834, 10.146, 21.629], [7.54, 4.477, 20.195], [3.822, 8.416, 16.197], [10.252, 6.346, 18.202], [5.103, 8.84, 19.093], [3.277, 8.546, 22.078], [8.514, 0.355, 17.367], [10.233, 8.805, 16.728], [8.339, 4.374, 15.08], [9.919, 8.63, 23.893], [5.788, 3.645, 20.742], [1.865, 1.551, 23.554], [3.046, 1.51, 21.891], [3.798, 10.152, 15.121], [5.002, 5.712, 20.862], [6.765, 6.689, 16.041], [4.094, 3.328, 22.044], [8.651, 1.367, 22.043], [0.627, 0.004, 20.019], [10.273, 8.725, 19.52], [6.775, 4.702, 22.788], [5.89, 10.342, 20.921], [9.981, 1.642, 20.299], [9.731, 6.98, 22.007], [7.177, 7.693, 23.819], [5.902, 6.566, 22.867], [1.763, 9.96, 15.227], [9.845, 10.121, 21.753], [1.47, 3.502, 21.754], [1.946, 8.598, 23.708], [6.789, 1.861, 21.154], [10.085, 3.642, 18.171], [0.591, 6.872, 23.468], [1.688, 6.762, 21.769], [1.634, 10.133, 18.231], [3.369, 8.941, 18.101], [2.21, 5.094, 19.966], [1.857, 4.977, 23.777], [6.061, 7.254, 19.811], [6.527, 7.943, 14.465], [5.392, 2.704, 13.6], [3.602, 1.88, 18.496], [7.448, 9.265, 20.011], [8.684, 5.19, 22.009], [7.473, 8.425, 16.792], [0.869, 3.477, 19.793], [1.58, 6.78, 14.811], [1.155, 6.835, 19.657], [2.988, 5.122, 22.068], [0.477, 3.334, 23.448], [4.924, 3.267, 19.007], [8.347, 8.489, 22.414], [9.861, 1.369, 23.736], [0.258, 6.894, 16.325], [10.072, 5.061, 20.359], [3.952, 0.314, 17.29], [7.344, 10.283, 22.412], [8.586, 9.046, 18.306], [9.881, 5.16, 23.789], [7.622, 2.285, 15.12], [5.361, 8.338, 21.631], [7.382, 6.895, 21.402], [2.707, 8.255, 20.085], [3.907, 6.713, 23.129], [4.272, 10.47, 22.316], [3.515, 4.456, 14.532], [6.63, 5.194, 14.453], [8.663, 5.12, 18.651], [2.086, 1.715, 20.042], [2.006, 3.133, 17.972], [0.653, 10.219, 23.342], [7.079, 8.331, 12.332], [2.121, 7.16, 17.768], [3.799, 9.352, 13.256], [9.048, 6.288, 15.538], [7.821, 9.594, 15.101], [1.215, 4.691, 16.177], [0.752, 10.311, 16.608], [5.864, 5.276, 12.397], [4.41, 0.943, 20.085], [1.352, 4.835, 13.8], [7.647, 4.749, 16.968], [5.186, 6.33, 17.141], [0.315, 9.717, 13.565], [0.434, 1.538, 16.918], [9.207, 1.526, 16.138], [9.877, 3.164, 15.72], [7.7, 6.932, 18.729], [5.86, 0.327, 14.961], [9.492, 4.842, 10.71], [3.317, 6.17, 16.16]]}, "structure_after_r2SCAN": {"cell_angstrom": [10.5, 10.5, 29.0], "elements": "O O Si Si Si O O O Si O O Si O O Si O Si O Si Si O O O O O Si O Si O O O O Si O Si Si O O Si O O O O Si O O O O O O Si O O Si O O O O O O Si O Si O Si Si O O O Si Si O O O O O O O Hf O O Hf O Hf O Hf Hf O Hf O Hf Hf O O Hf O O O Hf O O O O O O Hf O O Hf O O Hf O O Hf O Hf O Hf O Hf Hf Hf O Hf O Hf O O O Hf O O O O O O O O O Hf O O Hf Lu O O O Lu O Al Lu O Lu O O Lu O Al O O O O Lu", "tags": "11100011100110011011101000011110000000100010011110101111001111101011100022111121112122111221121122212221122111211111211112212211121212112211111211111111111111111111", "positions_angstrom": [[3.672, 0.541, 10.23], [1.116, 0.4, 12.209], [1.288, 6.77, 10.957], [5.177, 0.056, 6.846], [10.236, 8.836, 7.232], [8.065, 0.122, 8.545], [8.743, 8.646, 13.296], [3.333, 1.498, 15.113], [7.697, 1.22, 11.439], [1.141, 4.42, 7.626], [4.697, 5.555, 5.666], [0.479, 2.932, 16.674], [9.062, 0.606, 10.793], [2.021, 5.082, 5.261], [1.091, 3.98, 6.059], [2.59, 2.61, 12.817], [6.34, 1.244, 14.103], [6.965, 6.523, 6.809], [8.91, 9.845, 9.671], [4.638, 4.12, 9.264], [1.179, 6.421, 9.376], [5.476, 10.496, 8.409], [8.317, 6.683, 9.247], [4.266, 1.364, 6.447], [8.49, 2.088, 6.816], [3.159, 6.142, 5.791], [2.283, 10.496, 5.476], [5.187, 0.028, 9.99], [2.365, 8.018, 11.223], [0.214, 2.904, 12.168], [5.401, 4.168, 10.658], [9.384, 10.019, 6.436], [2.674, 8.983, 5.989], [4.204, 9.258, 6.567], [2.622, 1.268, 6.459], [8.585, 3.684, 6.473], [8.774, 4.814, 7.653], [2.877, 6.382, 7.378], [2.91, 1.64, 9.32], [6.706, 0.15, 6.24], [2.934, 7.616, 5.107], [1.292, 8.655, 6.821], [9.645, -0.006, 14.885], [8.154, 0.487, 6.967], [1.854, 2.555, 5.881], [7.992, 8.862, 10.511], [3.22, 4.905, 9.407], [4.081, 2.641, 8.848], [8.035, 2.778, 11.825], [9.471, 7.399, 7.039], [9.353, 3.744, 11.931], [7.084, 4.106, 5.882], [7.589, 6.317, 11.71], [1.452, 1.887, 11.84], [6.338, 1.011, 10.587], [4.76, 7.041, 12.139], [10.009, 3.853, 5.626], [5.543, 4.683, 8.029], [5.06, 9.117, 10.849], [10.205, 7.208, 11.248], [8.888, 6.328, 10.71], [9.364, 4.546, 13.338], [3.689, 2.645, 14.066], [2.164, 1.002, 8.019], [3.868, 8.351, 11.823], [2.068, 5.464, 8.442], [1.682, 5.566, 11.908], [1.79, 2.242, 10.3], [7.22, 0.548, 12.873], [8.352, 6.4, 7.672], [6.032, 5.204, 6.556], [10.206, 9.215, 8.813], [9.096, 2.864, 21.978], [1.59, 9.724, 21.36], [7.311, 4.048, 19.935], [3.695, 8.063, 15.998], [10.083, 5.931, 17.994], [4.913, 8.565, 18.937], [3.033, 8.125, 21.808], [8.449, -0.028, 17.216], [9.98, 8.412, 16.462], [8.135, 4.038, 14.955], [9.675, 8.208, 23.623], [5.565, 3.213, 20.504], [1.621, 1.129, 23.284], [2.802, 1.088, 21.622], [3.65, 9.889, 15.043], [4.752, 5.284, 20.608], [6.638, 6.378, 16.032], [3.85, 2.906, 21.774], [8.407, 0.945, 21.774], [0.406, -0.378, 19.751], [10.119, 8.279, 19.313], [6.531, 4.28, 22.519], [5.632, 9.91, 20.659], [9.745, 1.232, 20.04], [9.487, 6.558, 21.737], [6.933, 7.271, 23.55], [5.658, 6.144, 22.598], [1.629, 9.637, 15.038], [9.601, 9.699, 21.483], [1.226, 3.08, 21.485], [1.702, 8.176, 23.438], [6.562, 1.446, 20.884], [9.879, 3.268, 17.912], [0.347, 6.451, 23.198], [1.444, 6.34, 21.5], [1.407, 9.707, 17.964], [3.182, 8.582, 17.912], [1.992, 4.692, 19.715], [1.613, 4.555, 23.508], [5.757, 6.791, 19.456], [6.476, 7.55, 14.371], [5.238, 2.319, 13.549], [3.405, 1.552, 18.252], [7.286, 8.882, 19.809], [8.44, 4.768, 21.739], [7.117, 8.18, 16.738], [0.659, 3.089, 19.534], [1.483, 6.484, 14.699], [0.933, 6.455, 19.431], [2.744, 4.701, 21.799], [0.233, 2.913, 23.179], [4.734, 2.911, 18.732], [8.103, 8.067, 22.144], [9.617, 0.948, 23.466], [0.089, 6.532, 16.14], [9.845, 4.635, 20.128], [3.792, -0.078, 17.142], [7.1, 9.861, 22.142], [8.393, 8.646, 18.172], [9.637, 4.738, 23.519], [7.462, 1.927, 15.076], [5.117, 7.916, 21.361], [7.122, 6.47, 21.104], [2.524, 7.838, 19.832], [3.663, 6.291, 22.86], [4.028, 10.048, 22.046], [3.478, 4.206, 14.509], [6.427, 4.86, 14.384], [8.468, 4.716, 18.442], [1.849, 1.312, 19.755], [1.84, 2.836, 17.738], [0.409, 9.798, 23.072], [6.952, 8.281, 12.25], [1.911, 6.806, 17.547], [3.722, 9.296, 13.118], [8.764, 5.965, 15.544], [7.764, 9.247, 15.075], [1.023, 4.362, 15.955], [0.49, 9.966, 16.342], [5.801, 5.264, 12.359], [4.178, 0.622, 19.867], [1.306, 4.567, 13.65], [7.386, 4.322, 16.807], [5.042, 6.144, 17.353], [0.205, 9.432, 13.347], [0.306, 1.215, 16.746], [9.053, 1.221, 16.004], [9.72, 2.82, 15.486], [7.533, 6.532, 18.468], [5.769, -0.068, 14.835], [9.401, 4.76, 10.691], [3.197, 5.884, 16.067]]}, "run_times": ["melt and quench of 2 cells with the learned potential PET-MAD, 64 runs (164 atoms): 2,341 to 5,345 s each on 4 vCPUs (AMD EPYC, Intel Xeon).", "r²SCAN relaxation, 128 runs (164 atoms): 129 to 1,800 s each on 16 vCPUs (AMD EPYC, Intel Xeon).", "HSE06 single point, 4 runs (164 atoms): 453 to 1,175 s each on 16 vCPUs (AMD EPYC, Intel Xeon)."]}